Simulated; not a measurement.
{"material": "TiAl(101) on YPO₄(100) (zircon structure)", "family": "metal films on ceramics with which they would react", "design": {"metal": "TiAl(101)", "substrate": "YPO4(100)"}, "interface": "TiAl(101) on YPO₄(100) (zircon structure)", "metal_structure": "L1₀", "model": "A clean film on a clean face, at 0 K. It is strained to a common cell with at least six of its atoms to a layer, and never to a smaller one or a multiple of that, even where the two lattices match, so it usually meets the face at many different sites. The work of adhesion is the work to part them, or twice the metal's surface energy if that is less. The contact angle follows from it by the Young–Dupré equation.", "method": "r²SCAN+rVV10 with PAW at 450 eV, in the DFT code. The learned potential PET-MAD searched for the face's reconstruction and the film's placing, and DFT relaxed the lowest that it found, with the ceramic's lower half held and the film's outer layers rigid. There is no dipole correction. Each material's crystal and surface energy, and an insulator's band edges, were calculated once beforehand, and aren't among this design's timed runs.", "check_against_measurements": {"summary": "This method failed its check. On 45 pairs that would react, changes in the work of adhesion were 1.3 J/m² from those of liquid drops, mostly read at second hand, where 0.45 was allowed and predicting none gives 0.94. Under half of the large changes had the right sign. The drops' works were divided by 0.78, for temperature. A real drop lies on the products of its reaction, while this film lies on the unreacted crystal. The angle was not scored, and the height and any barrier are unchecked.", "properties": {}}, "warnings": ["The film is perfectly ordered, and none of its elements is let gather at a face. Its contact angle is only formal."], "work_of_adhesion_J_per_m2": 0.98, "work_to_part_J_per_m2": 0.98, "work_to_part_before_sides_relax_J_per_m2": 1.51, "work_to_part_by_PET_MAD_J_per_m2": 0.73, "given_back_as_sides_relax_J_per_m2": {"film": 0.14, "ceramic": 0.39}, "contact_angle_degrees": 122, "metal_surface_energy_J_per_m2": 2.05, "ceramic_surface_energy_mean_of_both_faces_J_per_m2": 0.93, "first_layer_above_highest_ceramic_atom_angstrom": 1.91, "first_layer_to_nearest_ceramic_atom": {"Al–O": {"least_angstrom": 1.96, "mean_angstrom": 2.92, "film_atoms": 9, "film_atoms_near_the_least": 2, "near_means_within_angstrom": 0.35}, "Al–P": {"least_angstrom": 3.19, "mean_angstrom": 3.83, "film_atoms": 9, "film_atoms_near_the_least": 2, "near_means_within_angstrom": 0.35}, "Al–Y": {"least_angstrom": 3.35, "mean_angstrom": 3.65, "film_atoms": 9, "film_atoms_near_the_least": 5, "near_means_within_angstrom": 0.35}, "Ti–O": {"least_angstrom": 2.03, "mean_angstrom": 2.75, "film_atoms": 9, "film_atoms_near_the_least": 5, "near_means_within_angstrom": 0.35}, "Ti–P": {"least_angstrom": 3.26, "mean_angstrom": 3.74, "film_atoms": 9, "film_atoms_near_the_least": 5, "near_means_within_angstrom": 0.35}, "Ti–Y": {"least_angstrom": 3.47, "mean_angstrom": 3.73, "film_atoms": 9, "film_atoms_near_the_least": 6, "near_means_within_angstrom": 0.35}}, "in_the_top_angstrom_of_a_cell_of_the_bare_face": "2 O", "area_angstrom2": 124.2, "film_principal_strains": [0.0669, -0.0658], "angle_as_laid_between_film_shortest_in_plane_bond_and_face_shortest_repeat_degrees": 59.7, "k_mesh": [4, 2, 1], "electron_barrier_with_HSE06_edges_eV": 3.02, "ceramic_HSE06_gap_on_its_mesh_eV": 7.91, "barrier_range_over_the_middle_atoms_eV": 0.36, "barrier_definition": "The bulk's HSE06 conduction edge, lined up on the electrostatic potential at the slab's middle atoms, less the slab's r²SCAN+rVV10 Fermi level. The range is the span of those atoms' line-ups. That span is between single sites of a thin, relaxed slab, and isn't the mean's error. In 173 test designs the innermost atoms alone moved the mean by at most about 0.25 eV.", "bulk_HSE06_and_r2SCAN_edges_seconds_on_16_CPUs": 46, "crystals": ["YPO₄ is indexed in I41/amd, with a = 6.876 Å, c = 6.019 Å, as DFT relaxed it. It started from the Crystallography Open Database's entry 1530427, which PET-MAD relaxed first.", "TiAl is indexed in P4/mmm, with a = 2.806 Å, c = 4.057 Å, as DFT relaxed it. It started from the Materials Project's entry mp-1953, which PET-MAD relaxed first."], "structure_relaxed_by_PET_MAD": {"cell_angstrom": [[6.019, 0.0, 0.0], [0.0, 20.629, 0.0], [0.0, 0.0, 29.234]], "elements": ["O", "O", "O", "O", "O", "O", "P", "P", "P", "O", "O", "O", "O", "O", "O", "O", "O", "O", "Y", "Y", "Y", "Y", "Y", "Y", "P", "P", "P", "O", "O", "O", "O", "O", "O", "O", "O", "O", "O", "O", "O", "O", "O", "O", "P", "P", "P", "O", "O", "O", "O", "O", "O", "O", "O", "O", "Y", "Y", "Y", "Y", "Y", "Y", "P", "P", "P", "O", "O", "O", "O", "O", "O", "O", "O", "O", "O", "O", "O", "O", "O", "O", "P", "P", "P", "O", "O", "O", "O", "O", "O", "O", "O", "O", "Y", "Y", "Y", "Y", "Y", "Y", "P", "P", "P", "O", "O", "O", "O", "O", "O", "O", "O", "O", "Ti", "Ti", "Ti", "Ti", "Ti", "Ti", "Ti", "Ti", "Ti", "Al", "Al", "Al", "Al", "Al", "Al", "Al", "Al", "Al", "Ti", "Ti", "Ti", "Ti", "Ti", "Ti", "Ti", "Ti", "Ti", "Al", "Al", "Al", "Al", "Al", "Al", "Al", "Al", "Al", "Ti", "Ti", "Ti", "Ti", "Ti", "Ti", "Ti", "Ti", "Ti", "Al", "Al", "Al", "Al", "Al", "Al", "Al", "Al", "Al", "Ti", "Ti", "Ti", "Ti", "Ti", "Ti", "Ti", "Ti", "Ti", "Al", "Al", "Al", "Al", "Al", "Al", "Al", "Al", "Al"], "positions_angstrom": [[3.521, 3.437, 5.5], [3.521, 10.314, 5.5], [3.521, 17.19, 5.5], [4.0, -0.0, 5.5], [4.0, 6.876, 5.5], [4.0, 13.753, 5.5], [4.531, 3.439, 6.621], [4.531, 10.315, 6.621], [4.531, 17.191, 6.621], [1.987, 1.187, 6.608], [1.987, 8.064, 6.608], [1.987, 14.94, 6.608], [5.536, 2.251, 6.607], [5.536, 9.127, 6.607], [5.536, 16.003, 6.607], [5.535, 4.627, 6.606], [5.535, 11.503, 6.606], [5.535, 18.38, 6.606], [1.598, 3.438, 6.745], [1.598, 10.315, 6.745], [1.598, 17.191, 6.745], [5.924, 0.0, 6.743], [5.924, 6.877, 6.743], [5.924, 13.753, 6.743], [2.992, 20.629, 6.622], [2.992, 6.876, 6.622], [2.992, 13.752, 6.622], [1.987, 5.688, 6.609], [1.987, 12.565, 6.609], [1.987, 19.441, 6.609], [3.885, 0.0, 7.91], [3.885, 6.876, 7.91], [3.885, 13.753, 7.91], [3.639, 3.438, 7.911], [3.639, 10.314, 7.911], [3.639, 17.191, 7.911], [0.538, 20.629, 8.936], [0.538, 6.876, 8.936], [0.538, 13.752, 8.936], [0.966, 3.439, 8.935], [0.966, 10.316, 8.935], [0.966, 17.192, 8.935], [1.505, 0.0, 10.14], [1.505, 6.876, 10.14], [1.505, 13.753, 10.14], [5.06, 4.644, 10.14], [5.06, 11.52, 10.14], [5.06, 18.396, 10.14], [2.463, 5.671, 10.14], [2.463, 12.547, 10.14], [2.463, 19.424, 10.14], [2.463, 1.206, 10.14], [2.463, 8.082, 10.14], [2.463, 14.958, 10.14], [4.514, 0.0, 10.14], [4.514, 6.876, 10.14], [4.514, 13.753, 10.14], [3.009, 3.438, 10.14], [3.009, 10.315, 10.14], [3.009, 17.191, 10.14], [0.0, 3.438, 10.14], [0.0, 10.315, 10.14], [0.0, 17.191, 10.14], [5.06, 2.233, 10.14], [5.06, 9.109, 10.14], [5.06, 15.985, 10.14], [0.947, 3.449, 11.363], [0.958, 10.295, 11.36], [0.956, 17.211, 11.369], [0.556, -0.014, 11.361], [0.548, 6.86, 11.369], [0.55, 13.77, 11.361], [3.511, 3.459, 12.38], [3.545, 10.274, 12.461], [3.633, 17.249, 12.421], [3.999, 20.597, 12.368], [3.882, 6.819, 12.416], [3.994, 13.797, 12.49], [4.494, 3.409, 13.55], [4.586, 10.386, 13.574], [4.619, 17.144, 13.59], [2.031, 1.209, 13.477], [1.923, 8.077, 13.498], [2.03, 14.917, 13.684], [5.474, 2.232, 13.503], [5.494, 9.149, 13.68], [5.609, 15.982, 13.475], [5.412, 4.635, 13.596], [5.552, 11.558, 13.392], [5.521, 18.388, 13.789], [1.478, 3.422, 13.568], [1.523, 10.312, 13.604], [1.6, 17.212, 13.639], [6.026, 20.635, 13.568], [5.91, 6.861, 13.647], [6.03, 13.75, 13.593], [3.017, 20.666, 13.54], [2.886, 6.891, 13.577], [2.955, 13.692, 13.603], [1.96, 5.663, 13.737], [2.002, 12.511, 13.423], [2.105, 19.434, 13.606], [3.983, 0.171, 14.737], [3.81, 7.022, 14.801], [3.729, 13.563, 14.949], [3.535, 3.324, 14.761], [3.801, 10.547, 14.902], [3.684, 16.925, 14.793], [8.374, 14.305, 16.701], [9.771, 12.022, 16.619], [7.031, 16.629, 17.05], [5.796, 18.87, 16.796], [9.109, 23.553, 16.72], [10.426, 21.136, 16.696], [7.712, 25.828, 16.806], [6.498, 28.082, 17.061], [11.141, 30.412, 16.694], [6.772, 12.003, 16.734], [8.017, 30.323, 16.912], [5.548, 14.35, 16.886], [10.107, 16.649, 16.706], [7.331, 21.141, 16.777], [8.641, 18.864, 16.896], [6.207, 23.482, 16.797], [10.953, 25.82, 16.897], [9.516, 28.088, 16.698], [5.177, 12.607, 19.08], [6.482, 30.943, 19.138], [9.89, 14.906, 19.025], [8.542, 17.203, 19.158], [5.836, 21.786, 19.126], [7.15, 19.493, 19.153], [10.568, 24.073, 19.093], [9.262, 26.386, 19.054], [7.88, 28.668, 19.19], [8.207, 12.607, 19.003], [9.549, 30.976, 19.028], [6.899, 14.894, 19.136], [5.501, 17.216, 19.142], [8.859, 21.787, 19.029], [10.192, 19.507, 19.077], [7.565, 24.088, 19.078], [6.244, 26.373, 19.17], [10.876, 28.693, 19.104], [6.678, 13.276, 21.426], [8.015, 31.613, 21.426], [5.34, 15.568, 21.426], [10.022, 17.86, 21.426], [7.347, 22.444, 21.426], [8.684, 20.152, 21.426], [6.009, 24.736, 21.426], [10.691, 27.028, 21.426], [9.353, 29.32, 21.426], [9.687, 13.276, 21.426], [11.025, 31.612, 21.426], [8.35, 15.568, 21.426], [7.012, 17.86, 21.426], [10.356, 22.444, 21.426], [5.675, 20.152, 21.426], [9.019, 24.736, 21.426], [7.681, 27.028, 21.426], [6.344, 29.32, 21.426], [8.193, 14.017, 23.734], [9.53, 11.725, 23.734], [6.855, 16.309, 23.734], [5.518, 18.602, 23.734], [8.862, 23.186, 23.734], [10.199, 20.894, 23.734], [7.524, 25.478, 23.734], [6.187, 27.77, 23.734], [10.868, 30.062, 23.734], [6.521, 11.725, 23.734], [7.859, 30.062, 23.734], [5.184, 14.017, 23.734], [9.865, 16.309, 23.734], [7.19, 20.894, 23.734], [8.527, 18.602, 23.734], [5.852, 23.186, 23.734], [10.534, 25.478, 23.734], [9.196, 27.77, 23.734]]}, "structure_relaxed_by_DFT": {"cell_angstrom": [[6.019, 0.0, 0.0], [0.0, 20.629, 0.0], [0.0, 0.0, 29.234]], "elements": ["O", "O", "O", "O", "O", "O", "P", "P", "P", "O", "O", "O", "O", "O", "O", "O", "O", "O", "Y", "Y", "Y", "Y", "Y", "Y", "P", "P", "P", "O", "O", "O", "O", "O", "O", "O", "O", "O", "O", "O", "O", "O", "O", "O", "P", "P", "P", "O", "O", "O", "O", "O", "O", "O", "O", "O", "Y", "Y", "Y", "Y", "Y", "Y", "P", "P", "P", "O", "O", "O", "O", "O", "O", "O", "O", "O", "O", "O", "O", "O", "O", "O", "P", "P", "P", "O", "O", "O", "O", "O", "O", "O", "O", "O", "Y", "Y", "Y", "Y", "Y", "Y", "P", "P", "P", "O", "O", "O", "O", "O", "O", "O", "O", "O", "Ti", "Ti", "Ti", "Ti", "Ti", "Ti", "Ti", "Ti", "Ti", "Al", "Al", "Al", "Al", "Al", "Al", "Al", "Al", "Al", "Ti", "Ti", "Ti", "Ti", "Ti", "Ti", "Ti", "Ti", "Ti", "Al", "Al", "Al", "Al", "Al", "Al", "Al", "Al", "Al", "Ti", "Ti", "Ti", "Ti", "Ti", "Ti", "Ti", "Ti", "Ti", "Al", "Al", "Al", "Al", "Al", "Al", "Al", "Al", "Al", "Ti", "Ti", "Ti", "Ti", "Ti", "Ti", "Ti", "Ti", "Ti", "Al", "Al", "Al", "Al", "Al", "Al", "Al", "Al", "Al"], "positions_angstrom": [[3.521, 3.437, 5.5], [3.521, 10.314, 5.5], [3.521, 17.19, 5.5], [4.0, -0.0, 5.5], [4.0, 6.876, 5.5], [4.0, 13.753, 5.5], [4.531, 3.439, 6.621], [4.531, 10.315, 6.621], [4.531, 17.191, 6.621], [1.987, 1.187, 6.608], [1.987, 8.064, 6.608], [1.987, 14.94, 6.608], [5.536, 2.251, 6.607], [5.536, 9.127, 6.607], [5.536, 16.003, 6.607], [5.535, 4.627, 6.606], [5.535, 11.503, 6.606], [5.535, 18.38, 6.606], [1.598, 3.438, 6.745], [1.598, 10.315, 6.745], [1.598, 17.191, 6.745], [5.924, 0.0, 6.743], [5.924, 6.877, 6.743], [5.924, 13.753, 6.743], [2.992, 20.629, 6.622], [2.992, 6.876, 6.622], [2.992, 13.752, 6.622], [1.987, 5.688, 6.609], [1.987, 12.565, 6.609], [1.987, 19.441, 6.609], [3.885, 0.0, 7.91], [3.885, 6.876, 7.91], [3.885, 13.753, 7.91], [3.639, 3.438, 7.911], [3.639, 10.314, 7.911], [3.639, 17.191, 7.911], [0.538, 20.629, 8.936], [0.538, 6.876, 8.936], [0.538, 13.752, 8.936], [0.966, 3.439, 8.935], [0.966, 10.316, 8.935], [0.966, 17.192, 8.935], [1.505, 0.0, 10.14], [1.505, 6.876, 10.14], [1.505, 13.753, 10.14], [5.06, 4.644, 10.14], [5.06, 11.52, 10.14], [5.06, 18.396, 10.14], [2.463, 5.671, 10.14], [2.463, 12.547, 10.14], [2.463, 19.424, 10.14], [2.463, 1.206, 10.14], [2.463, 8.082, 10.14], [2.463, 14.958, 10.14], [4.514, 0.0, 10.14], [4.514, 6.876, 10.14], [4.514, 13.753, 10.14], [3.009, 3.438, 10.14], [3.009, 10.315, 10.14], [3.009, 17.191, 10.14], [0.0, 3.438, 10.14], [0.0, 10.315, 10.14], [0.0, 17.191, 10.14], [5.06, 2.233, 10.14], [5.06, 9.109, 10.14], [5.06, 15.985, 10.14], [0.957, 3.444, 11.347], [0.969, 10.298, 11.34], [0.968, 17.213, 11.344], [0.546, -0.01, 11.345], [0.536, 6.856, 11.345], [0.537, 13.764, 11.34], [3.513, 3.443, 12.364], [3.524, 10.304, 12.422], [3.586, 17.218, 12.365], [4.0, 20.611, 12.338], [3.915, 6.821, 12.372], [4.008, 13.762, 12.444], [4.496, 3.411, 13.54], [4.586, 10.388, 13.522], [4.605, 17.127, 13.51], [2.027, 1.204, 13.45], [1.932, 8.081, 13.41], [2.026, 14.915, 13.56], [5.478, 2.231, 13.496], [5.487, 9.147, 13.568], [5.596, 15.967, 13.39], [5.415, 4.635, 13.58], [5.559, 11.554, 13.358], [5.506, 18.376, 13.63], [1.478, 3.424, 13.575], [1.532, 10.301, 13.639], [1.589, 17.188, 13.656], [6.028, 20.614, 13.574], [5.913, 6.88, 13.669], [6.012, 13.755, 13.621], [3.017, 20.662, 13.514], [2.891, 6.895, 13.513], [2.948, 13.691, 13.546], [1.962, 5.665, 13.625], [1.993, 12.508, 13.392], [2.112, 19.428, 13.582], [3.996, 0.17, 14.704], [3.79, 7.018, 14.755], [3.716, 13.585, 14.896], [3.532, 3.329, 14.753], [3.806, 10.537, 14.853], [3.69, 16.916, 14.732], [8.401, 14.295, 16.715], [9.724, 12.044, 16.612], [7.015, 16.628, 17.033], [5.741, 18.939, 16.914], [9.077, 23.556, 16.707], [10.359, 21.161, 16.668], [7.641, 25.836, 16.847], [6.42, 28.123, 17.045], [11.021, 30.474, 16.706], [6.756, 12.005, 16.739], [7.97, 30.33, 16.914], [5.573, 14.365, 16.887], [10.144, 16.675, 16.633], [7.343, 21.17, 16.79], [8.643, 18.888, 16.903], [6.199, 23.493, 16.825], [10.926, 25.837, 16.916], [9.447, 28.101, 16.645], [5.189, 12.618, 19.085], [6.466, 30.954, 19.163], [9.918, 14.932, 19.017], [8.572, 17.225, 19.161], [5.854, 21.792, 19.132], [7.182, 19.514, 19.197], [10.598, 24.093, 19.091], [9.251, 26.413, 19.044], [7.854, 28.688, 19.222], [8.206, 12.629, 19.044], [9.524, 30.998, 19.059], [6.918, 14.919, 19.147], [5.519, 17.234, 19.163], [8.871, 21.817, 19.06], [10.193, 19.538, 19.114], [7.575, 24.111, 19.104], [6.236, 26.403, 19.187], [10.845, 28.709, 19.111], [6.709, 13.268, 21.433], [8.046, 31.605, 21.433], [5.371, 15.56, 21.433], [10.052, 17.853, 21.433], [7.377, 22.437, 21.433], [8.715, 20.145, 21.433], [6.04, 24.729, 21.433], [10.721, 27.021, 21.433], [9.384, 29.313, 21.433], [9.718, 13.268, 21.433], [11.056, 31.605, 21.433], [8.38, 15.56, 21.433], [7.043, 17.852, 21.433], [10.387, 22.437, 21.433], [5.705, 20.145, 21.433], [9.049, 24.729, 21.433], [7.712, 27.021, 21.433], [6.374, 29.313, 21.433], [8.224, 14.01, 23.741], [9.561, 11.718, 23.741], [6.886, 16.302, 23.741], [5.548, 18.594, 23.741], [8.892, 23.179, 23.741], [10.23, 20.886, 23.741], [7.555, 25.471, 23.741], [6.217, 27.763, 23.741], [10.899, 30.055, 23.741], [6.552, 11.718, 23.741], [7.889, 30.055, 23.741], [5.214, 14.01, 23.741], [9.895, 16.302, 23.741], [7.22, 20.886, 23.741], [8.558, 18.594, 23.741], [5.883, 23.179, 23.741], [10.564, 25.471, 23.741], [9.227, 27.763, 23.741]]}, "notes_on_the_results": {"warnings": ["By PET-MAD's energies of known phases, these two would react, by 0.62 eV an atom. This is their contact before any new phase has grown."]}, "run_times": ["search of a film's placings with PET-MAD (180 atoms): 174 s on 16 vCPUs (AMD EPYC).", "r²SCAN+rVV10 relaxation of a slab, 5 runs (72 to 180 atoms): 80 to 966 s each on 16 vCPUs (AMD EPYC, Intel Xeon).", "r²SCAN+rVV10 levels of a slab (180 atoms): 211 s on 16 vCPUs (Intel Xeon)."]}